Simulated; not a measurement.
{"formula": "La4GaSi3", "space_group": "Pmm2", "property": "Bader charges", "method": {"name": "r²SCAN, with Bader's analysis of the density", "program": "our DFT code", "known_error": "In our tests on over 100 crystals, our DFT code's and VASP's mean charges of an element differed by 0.01 e in the median, and by about 0.3 e at most, in perchlorates, where our DFT code's match a calculation with all the electrons."}, "notes": ["Sites are numbered by element in the order of the structure's list, and are given only where an element's atoms differ by 0.05 e or more.", "A Bader charge is not an oxidation state: in a salt it's usually smaller, and in an alloy it also counts how the atoms share the space.", "Our own script averages the atoms' charges, and gives any maximum of the density on a bond between two like atoms of a non-metal or metalloid to those atoms.", "Electrons between the atoms, as in an electride, count as an atom's unless the density has a maximum there.", "The remaining notes are on the crystal's structure and ground state.", "r²SCAN can give a metal moments that are too large, or that the real one lacks, and can choose the wrong order."], "structure": {"cell": {"a": 4.069, "b": 4.561, "c": 11.434}, "sites": [["La", "1a", 0, 0, 0], ["La", "1b", 0, 0.5, 0.4965], ["La", "1c", 0.5, 0, 0.2823], ["La", "1d", 0.5, 0.5, 0.7838], ["Ga", "1a", 0, 0, 0.7064], ["Si", "1b", 0, 0.5, 0.2058], ["Si", "1c", 0.5, 0, 0.5721], ["Si", "1d", 0.5, 0.5, 0.0761]], "relaxed_in": "r²SCAN", "starting_structure": "a calculated one from the Materials Project"}, "values": {"mean_charges_e": {"La": 1.22, "Ga": -1.04, "Si": -1.28}, "charges_of_unlike_sites_e": {"Si1": -1.22, "Si2": -1.41, "Si3": -1.22}, "mean_basin_volumes_Å3": {"La": 26.0, "Ga": 26.0, "Si": 27.4}}, "ground_state": {"method": "r²SCAN", "program": "our DFT code", "energy_above_hull_meV_per_atom": 3, "magnetic_order": "antiferromagnetic"}, "run_times": {"this_property": ["Our DFT code, r²SCAN single point with Bader charges (16 atoms, 252 k-points, spin-polarised): 87 s on 16 vCPUs (AMD EPYC)."]}}